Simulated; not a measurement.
{"formula": "YPO4", "space_group": "I4_1/amd", "property": "the optical frequencies, with the atoms that move in each", "method": {"name": "lattice dynamics at Γ, starting from the crystal as relaxed in LAK", "program": "VASP 6.6.1", "run_in": "LAK", "as_run": ["VASP calculated the vibrations at Γ from displacements in LAK, for the relaxed crystal."], "in_general": "The harmonic frequencies at the zone centre of the primitive cell are calculated in the ground state's own method and magnetic order, for a metal or an insulator. They leave out the longitudinal shift, anharmonicity and the rest of the zone, so they can't show that a crystal is stable. Against 15 or more crystals' measurements, r²SCAN's and HSE06's highest frequency was typically 2 or 3% off, more if soft. Our DFT code gives the force constants, or VASP the forces on displaced atoms, from which our own scripts take them. The scripts impose the crystal's symmetry and the acoustic sum rule, and find the modes."}, "notes": ["VASP calculated the vibrations at Γ from displacements in LAK, for the relaxed crystal."], "structure": {"origin_choice": 2, "cell": {"a": 6.931, "c": 6.062}, "sites": [["Y", "4a", 0, 0.75, 0.125], ["P", "4b", 0, 0.25, 0.375], ["O", "16h", 0, 0.0761, 0.2168]], "relaxed_in": "LAK", "starting_structure": "a measured one from the Crystallography Open Database"}, "values": {"lowest_optical_vibration_at_Γ_in_cm⁻¹": 118, "highest_vibration_at_Γ_without_the_longitudinal_shift_in_cm⁻¹": 1053}, "notes_on_the_results": {"notes": ["Optical vibrations at Γ in cm⁻¹, each with the element that has the largest share of its kinetic energy: 118 (100% O), 153 (×2, 51% O), 182 (82% Y), 209 (×2, 57% Y), 223 (×2, 47% Y), 229 (100% O), 299 (×2, 69% O), 303 (49% Y), 315 (59% O), 331 (100% O), 338 (×2, 93% O), 413 (100% O), 487 (100% O), 520 (×2, 72% O), 554 (100% O), 577 (×2, 77% O), 636 (66% O), 658 (71% O), 982 (100% O), 986 (×2, 59% O), 995 (100% O), 1018 (×2, 59% O), 1051 (60% O), 1053 (55% O). In a polar crystal these are the transverse frequencies.", "Each element's frequency in cm⁻¹, if one of its atoms moved in every primitive cell, all in step, with the other atoms held, as a root mean square over sites and directions: Y 208, P 734 and O 595. The root mean square of all the frequencies at Γ, with the three acoustic ones as zero, is 577 cm⁻¹."]}, "run_times": {"this_calculation": ["VASP, LAK forces in one displaced cell for Γ phonons, 12 runs (12 atoms, 4×4×4 k-mesh): 60 s to 1.9 min each on 16 vCPUs, summing to 19 min."]}}